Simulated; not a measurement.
{"formula": "C17H7BrMnNO4", "space_group": "P-1", "property": "orbital make-up of the electronic states", "method": {"name": "r²SCAN+rVV10, with Löwdin's projections of the states", "program": "our DFT code", "known_error": "In our tests on 61 crystals, our DFT code and VASP agreed within 0.05 eV on a centre and 1 point on a share nine times in ten, but another choice of orbitals often changes a share by 10 to 60% of itself, and typically moves a centre by 0.1 eV, or by 0.3 for an early metal's d and 0.7 for a metal's p."}, "notes": ["Our DFT code projects the states on free atoms' orbitals, made orthogonal by Löwdin's method, and our own script averages over energy, so counts and shares are approximate.", "A shell's centre is the mean energy of the middle 80% of its filled states, over all its element's atoms, and its marks are the means around their 10% and 90% points. Its count includes its share of the bonds, so a formally empty shell has one too.", "Energies are from the valence-band top, and states are counted down to −12 eV. A shell may have gaps between its marks, so its centre is a mean and needn't be a level. Weight in a distant band can pull a mark far out, and the centre too.", "The shares of the highest filled and the lowest empty state are means over any states that are degenerate with them. Those within 0.3 eV can differ, since a flatter band nearby can outweigh that state.", "The rest of the states lies in shells that aren't named, such as most elements' outer s, or in no orbital, as between the atoms. Most metals' empty p shells aren't projected on, so their neighbours' counts and shares take in part of that weight.", "These states are calculated without spin–orbit coupling, which would split Br 4p.", "The remaining notes are on the crystal's structure and ground state.", "In a crystal of molecules, the gap in r²SCAN+rVV10 was typically 35 to 45% narrower than by G₀W₀ in our tests."], "caution": "Some of these results are doubtful; see the notes after them.", "values": {"filled_shells": {"N 2p": {"electrons_per_atom": 3.5, "centre_eV": -5.32, "lower_mark_eV": -10.4, "upper_mark_eV": -2.5}, "H 1s": {"electrons_per_atom": 0.7, "centre_eV": -6.26, "lower_mark_eV": -10.3, "upper_mark_eV": -3.5}, "Mn 3d": {"electrons_per_atom": 5.9, "centre_eV": -1.84, "lower_mark_eV": -6.2, "upper_mark_eV": -0.4}, "C 2p": {"electrons_per_atom": 2.6, "centre_eV": -5.27, "lower_mark_eV": -9.6, "upper_mark_eV": -1.3}, "O 2p": {"electrons_per_atom": 4.4, "centre_eV": -6.46, "lower_mark_eV": -9.0, "upper_mark_eV": -3.7}, "Br 4p": {"electrons_per_atom": 5.0, "centre_eV": -2.8, "lower_mark_eV": -5.9, "upper_mark_eV": -1.5}}, "shares_within_0.3_eV_of_the_valence_band_top_percent": {"C 2p": 75, "Mn 3d": 16, "Br 4p": 4, "O 2p": 3, "N 2p": 1, "the rest": 1}, "shares_within_0.3_eV_of_the_conduction_band_bottom_percent": {"C 2p": 79, "N 2p": 15, "O 2p": 1, "Br 4p": 1, "Mn 3d": 1, "the rest": 4}, "shares_of_the_highest_filled_state_percent": {"C 2p": 79, "Mn 3d": 13, "Br 4p": 4, "O 2p": 2, "N 2p": 1, "the rest": 1}, "shares_of_the_lowest_empty_state_percent": {"C 2p": 81, "N 2p": 14, "O 2p": 1, "the rest": 4}}, "structure": {"cell": {"a": 6.39, "b": 10.763, "c": 11.003, "alpha": 93.27, "beta": 103.73, "gamma": 100.02}, "sites": [["N", "2i", 0.0714, 0.2563, 0.3026], ["H", "2i", 0.1274, 0.1007, 0.0298], ["H", "2i", 0.2511, 0.9083, 0.1097], ["H", "2i", 0.3162, 0.9767, 0.4454], ["H", "2i", 0.3721, 0.3696, 0.3847], ["H", "2i", 0.3781, 0.3065, 0.0685], ["H", "2i", 0.4413, 0.1925, 0.7743], ["H", "2i", 0.4598, 0.8026, 0.5206], ["Mn", "2i", 0.0895, 0.6067, 0.7803], ["C", "2i", 0.0284, 0.0334, 0.336], ["C", "2i", 0.0549, 0.8617, 0.7138], ["C", "2i", 0.0668, 0.6571, 0.9373], ["C", "2i", 0.1209, 0.0861, 0.6901], ["C", "2i", 0.1622, 0.5119, 0.2603], ["C", "2i", 0.1759, 0.5785, 0.6367], ["C", "2i", 0.2477, 0.0551, 0.4059], ["C", "2i", 0.256, 0.4981, 0.8465], ["C", "2i", 0.2777, 0.2742, 0.3709], ["C", "2i", 0.2759, 0.873, 0.7829], ["C", "2i", 0.2958, 0.1069, 0.0834], ["C", "2i", 0.3339, 0.1, 0.7566], ["C", "2i", 0.3435, 0.7619, 0.8263], ["C", "2i", 0.3714, 0.176, 0.4242], ["C", "2i", 0.3634, 0.999, 0.1271], ["C", "2i", 0.418, 0.993, 0.8044], ["C", "2i", 0.4399, 0.2253, 0.1061], ["O", "2i", 0.0678, 0.6889, 0.0387], ["O", "2i", 0.2418, 0.5609, 0.5501], ["O", "2i", 0.3241, 0.585, 0.285], ["O", "2i", 0.367, 0.4287, 0.8854], ["Br", "2i", 0.0138, 0.2304, 0.6288]], "relaxed_in": "r²SCAN+rVV10", "starting_structure": "a measured one from the Crystallography Open Database"}, "ground_state": {"method": "r²SCAN+rVV10", "program": "our DFT code", "energy_above_hull_meV_per_atom": 338, "magnetic_order": "none"}, "notes_on_the_results": {"notes": ["What a shell has below the lowest energy that is counted, as in the 2s bands of N, O and F, is left out, so its count can be short. That limit may run through a band here, so the marks and centres of N 2p and H 1s may depend on it."]}, "run_times": {"this_property": ["Our DFT code, r²SCAN+rVV10 single point with density of states (62 atoms, 36 k-points, 324-point k-mesh for the density of states): 5.0 min on 16 vCPUs (Intel Xeon)."]}}